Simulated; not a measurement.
{"formula": "KBaPS4", "space_group": "Pnma", "property": "spin–orbit splittings at the band edges", "method": {"name": "r²SCAN with spin–orbit coupling", "program": "dft", "known_error": "In our tests on 11 semiconductors with no atom heavier than tellurium, r²SCAN's split-off energies were typically 5% under the measured ones (in Carrier and Wei, arXiv:cond-mat/0403409), while its gaps are usually too narrow, and its spin splittings have had only one test against measurement (Sakano et al., arXiv:1205.3005)."}, "notes": ["The bands, and so the gap, were made self-consistent with spin–orbit coupling, with no atom moved.", "The crystal has an inversion, which with time reversal keeps every level twofold, so no band's spins are split.", "Coordinates of k are in the reciprocal axes of the conventional cell.", "The remaining notes are on the crystal's structure and ground state.", "The gap in r²SCAN+rVV10 is typically 20 to 30% too narrow, by our tests."], "structure": {"cell": {"a": 11.662, "b": 6.667, "c": 9.852}, "sites": [["K", "4c", 0.1107, 0.25, 0.1674], ["Ba", "4c", 0.1449, 0.25, 0.6133], ["P", "4c", 0.3188, 0.25, 0.8973], ["S", "4c", 0.4155, 0.25, 0.0719], ["S", "4c", 0.4157, 0.25, 0.7238], ["S", "8d", 0.2168, 0.002, 0.8927]], "relaxed_in": "r²SCAN+rVV10", "starting_structure": "a measured one from the Crystallography Open Database"}, "values": {"r²SCAN_gap_without_the_coupling_eV": 2.61, "r²SCAN_gap_with_the_coupling_eV": 2.61, "valence_top_at": "near k = (0, 0, 0.25)", "conduction_bottom_at": "Γ", "valence_spin_splitting_meV": 0, "valence_spin_splitting_coefficient_α_eV_Å": 0, "conduction_spin_splitting_meV": 0, "conduction_spin_splitting_coefficient_α_eV_Å": 0}, "ground_state": {"method": "r²SCAN+rVV10", "program": "dft", "energy_above_hull_meV_per_atom": 0, "magnetic_order": "none"}, "notes_on_the_results": {"notes": ["Without the coupling, neither edge is a threefold level that lies clear of the other bands, so no split-off energy is given."]}, "run_times": {"this_property": ["r²SCAN single point (28 atoms, 12 k-points): 12 s on 4 vCPUs (AMD EPYC).", "r²SCAN single point (28 atoms, 48 k-points): 11 s on 16 vCPUs (AMD EPYC).", "r²SCAN single point with band energies, 2 runs (28 atoms, 12 k-points): 18 s (bands at 17 k-points) and 20 s (bands at 38 k-points) on 16 vCPUs (AMD EPYC).", "r²SCAN single point with band energies (28 atoms, 12 k-points, bands at 6 k-points): 20 s on 4 vCPUs (AMD EPYC).", "r²SCAN+SOC single point with band energies (28 atoms, 12 k-points, with a search for the band edges over many further k-points): 32 s on 16 vCPUs (AMD EPYC).", "Together these used 24 vCPU-minutes."]}}